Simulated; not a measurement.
{"formula": "Pt9In2Sn", "space_group": "P4/mmm", "property": "Bader charges", "method": {"name": "r²SCAN, with Bader's analysis of the density", "program": "our DFT code", "known_error": "In our tests on over 100 crystals, our DFT code's and VASP's mean charges of an element differed by 0.01 e in the median, and by about 0.3 e at most, in perchlorates, where our DFT code's match a calculation with all the electrons."}, "notes": ["A Bader charge is not an oxidation state: in a salt it's usually smaller, and in an alloy it also counts how the atoms share the space.", "Our own script averages the atoms' charges, and gives any maximum of the density on a bond between two like atoms of a non-metal or metalloid to those atoms.", "Electrons between the atoms, as in an electride, count as an atom's unless the density has a maximum there.", "The values leave out spin–orbit coupling."], "caution": "The crystal's structure or ground state is in some doubt; see the notes after the results.", "structure": {"cell": {"a": 4.016, "c": 12.052}, "sites": [["Pt", "1a", 0, 0, 0], ["Pt", "2e", 0, 0.5, 0.5], ["Pt", "2g", 0, 0, 0.3329], ["Pt", "4i", 0, 0.5, 0.1666], ["In", "2h", 0.5, 0.5, 0.3349], ["Sn", "1c", 0.5, 0.5, 0]], "relaxed_in": "r²SCAN", "starting_structure": "a calculated one from the Alexandria database"}, "values": {"mean_charges_e": {"Pt": -0.39, "In": 1.14, "Sn": 1.24}, "mean_basin_volumes_Å3": {"Pt": 17.3, "In": 12.8, "Sn": 13.4}}, "ground_state": {"method": "r²SCAN", "program": "our DFT code", "energy_above_hull_meV_per_atom": 2, "magnetic_order": "none"}, "notes_on_the_results": {"notes": ["The remaining notes are on the crystal's structure and ground state.", "Spin–orbit coupling takes the ground state's density of states at the Fermi level from 0.65 to 0.47 per eV per atom. So large a change may come from a sharp peak, and is then unreliable."]}, "run_times": {"this_property": ["Our DFT code, r²SCAN single point with Bader charges (12 atoms, 432 k-points): 33 s on 4 vCPUs (AMD EPYC)."]}}